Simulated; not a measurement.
{"formula": "Y2Co4GaGe3", "space_group": "P-4m2", "property": "relaxed structure and formation energy", "method": {"name": "r²SCAN", "program": "dft", "known_error": "On magnetic metals in our tests, it missed measured formation enthalpies by 0.08 eV per atom and volumes by 2% on average. Its competing phases and elements may have used any of our builds. Put on one zero, their energies agreed within 0.13 meV per atom in nine of ten, but about one magnetic run in fifty ended in another state."}, "notes": ["A learned potential took the relaxation's first steps, and DFT finished it. No distortion of lower symmetry was looked for, except any that an order of spins or orbitals brings, so the crystal may be unstable against one.", "The hull is built from a list of measured and predicted phases of these elements, in the same method. Most of those were relaxed by a learned potential and then loosely by DFT, which in a few left the potential's cell as it was.", "In our tests the cohesive energies of 22 transition metals missed by 0.4 eV per atom on average, and a compound carries its elements' errors in proportion.", "The states at the Fermi level are averaged over about 0.1 eV.", "A label such as Co1 counts that element's sites, in the structure's order.", "Our list of phases has no other structure of this formula, so none was compared.", "r²SCAN puts the magnetic metals Cr, Fe and Co too low in energy beside many of their compounds, so one that has been made can seem unstable, most of all where that element is among its competing phases. In our tests, the formation energies of CoSb, Co₂P, Zr₂Co, HfCo₂, FeGe, FeSi and Cr₃Si lay about 0.1 to 0.2 eV per atom above measured ones, but those of Pt's alloys with Cr or Fe (CrPt₃, FePt, FePt₃ and Fe₃Pt) lay about as far below.", "r²SCAN can give a metal moments that are too large, or that the real one lacks, and can choose the wrong order."], "caution": "Some of these results are doubtful; see the notes after them.", "structure": {"cell": {"a": 4.009, "c": 9.838}, "sites": [["Y", "2g", 0, 0.5, 0.253], ["Co", "1a", 0, 0, 0], ["Co", "1b", 0.5, 0.5, 0], ["Co", "2g", 0, 0.5, 0.6307], ["Ga", "1c", 0.5, 0.5, 0.5], ["Ge", "1d", 0, 0, 0.5], ["Ge", "2g", 0, 0.5, 0.8677]], "relaxed_in": "r²SCAN", "before_relaxation": {"source": "a calculated one from the Alexandria database", "space_group": "P-4m2", "cell": {"a": 4.025, "c": 9.797}, "sites": [["Y", "2g", 0, 0.5, 0.2503], ["Co", "1a", 0, 0, 0], ["Co", "1b", 0.5, 0.5, 0], ["Co", "2g", 0, 0.5, 0.6327], ["Ga", "1c", 0.5, 0.5, 0.5], ["Ge", "1d", 0, 0, 0.5], ["Ge", "2g", 0, 0.5, 0.8708]]}}, "values": {"formation_energy_eV_per_atom": -0.465, "energy_above_hull_meV_per_atom": 69, "cohesive_energy_eV_per_atom": 4.63, "band_gap_eV": 0.0, "states_at_fermi_level_per_eV_per_atom": 0.71, "unenhanced_sommerfeld_coefficient_mJ_per_K2_per_mol_of_atoms": 1.68, "density_g_per_cm3": 7.37, "volume_Å3_per_atom": 15.81, "magnetic_order": "antiferromagnetic", "kind_of_order_is_decided_in_this_method": true, "net_moment_μB_per_formula_unit": 0.0, "dimensions_of_bonding": 3, "is_polar": false, "nearest_neighbours_Å": {"Co–Ge": 2.33, "Co–Ga": 2.38, "Y–Co": 3.06}, "neighbours": {"Y": "8 Co (4 at 3.06 and 4 at 3.20 Å), 6 Ge (4 at 3.07 and 2 at 3.15 Å) and 2 Ga at 3.15 Å", "Co1 and Co2": "4 Ge at 2.39 Å, 4 Co at 2.83 Å and 4 Y at 3.20 Å", "Co3": "3 Ge (1 at 2.33 and 2 at 2.38 Å), 2 Ga at 2.38 Å and 4 Y at 3.06 Å", "Ga": "4 Co at 2.38 Å, 4 Ge at 2.83 Å and 4 Y at 3.15 Å [distorted cuboctahedron]", "Ge1": "4 Co at 2.38 Å, 4 Ga at 2.83 Å and 4 Y at 3.15 Å [distorted cuboctahedron]", "Ge2": "5 Co (1 at 2.33 and 4 at 2.39 Å) and 4 Y at 3.07 Å"}, "shortest_distances_of_other_pairs_Å": {"Ge–Ge": 3.85}, "lowest_mixture_of_other_formulas": [{"formula": "YCo2Ge2", "space_group": "I4/mmm", "share_of_atoms": 0.75, "formation_energy_eV_per_atom": -0.557, "structure_is_from": "the Materials Project"}, {"formula": "YGa2", "space_group": "P6/mmm", "share_of_atoms": 0.15, "formation_energy_eV_per_atom": -0.773, "structure_is_from": "the Materials Project"}, {"formula": "Co", "share_of_atoms": 0.1}], "energy_above_that_mixture_meV_per_atom": 69}, "notes_on_the_results": {"notes": ["The formation energy is relative to hcp Y (ferromagnetic in r²SCAN, unlike the real metal; the moments lower that metal by about 40 meV per Y atom), ferromagnetic fcc Co (lower in r²SCAN than its usual form), α-Ga and diamond Ge.", "In its magnetic order, a distortion strains the crystal by up to 0.5% and shifts atoms by up to 0.02 Å, which is averaged out in the structure that is given."]}, "run_times": {"relaxation_and_ground_state": ["The learned potential PET-OMat, first guess at the structure, which DFT may not use (10 atoms): 11 s on 4 vCPUs (AMD EPYC).", "r²SCAN single point, 8 runs (10 atoms): from 14 s (294 k-points, light settings) to 85 s (294 k-points, spin-polarised, light settings) on 4 vCPUs (AMD EPYC), summing to 4.8 min.", "r²SCAN single point, 7 runs (spin-polarised): from 26 s (10 atoms, 588 k-points) to 2.7 min (20 atoms, 144 k-points, light settings) on 16 vCPUs (AMD EPYC), summing to 7.2 min.", "r²SCAN relaxation, 2 runs (spin-polarised, 5 steps): 25 s (10 atoms, 256 k-points) and 84 s (20 atoms, 128 k-points) on 16 vCPUs (AMD EPYC).", "r²SCAN single point, 2 runs (10 atoms, 294 k-points, spin-polarised, light settings): 2.4 to 7.0 min each on 4 vCPUs (AMD EPYC).", "r²SCAN single point, 3 runs (20 atoms, 144 k-points, spin-polarised, light settings): 1.7 to 5.8 min each on 16 vCPUs (AMD EPYC), summing to 9.4 min.", "r²SCAN single point with band energies (20 atoms, 294 k-points, bands at 209 k-points, spin-polarised): 2.6 min on 16 vCPUs (AMD EPYC).", "Together these used 6.6 vCPU-hours."]}}